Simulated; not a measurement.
{"formula": "Ba5O4(OH)2", "space_group": "P-3m1", "property": "one free layer's structure and bands, and the energy to peel it off the crystal", "method": {"name": "r²SCAN+rVV10, with HSE06 for the gap that is marked so", "program": "dft", "known_error": "In our tests its exfoliation energies lay within the wide scatter of measurements for three crystals and 35% under the one measurement for a fourth, the gaps of 11 monolayers were on average a fifth narrower than tunnelling spectra give on a substrate (which itself narrows them), and the ionisation energies of three dichalcogenides were within 0.15 eV of the usual values on a substrate, so that with the narrow gaps their affinities came out 0.4 to 0.6 eV too large, while wide-gap BN's ionisation energy was 1.5 eV too small. Those tests were all without HSE06."}, "notes": ["The layers touch through hydrogen atoms and may be held by hydrogen bonds, which hold none of the crystals in our tests.", "The layer's values leave out spin–orbit coupling.", "The shortest contact between the crystal's layers is H–H.", "The layer was relaxed with about 14 Å of vacuum between its images, keeping its symmetry, and wasn't tested for distortions or unstable vibrations. Its cell is converged to about 0.3% by its stress, with any steps made between relaxations in fixed cells.", "The space group and the ground state are the bulk crystal's, as are the sizes of the errors in the later notes, though their warnings about the method hold for the layer too.", "The remaining notes are on the crystal's structure and ground state.", "The gap in r²SCAN+rVV10 is typically 20 to 30% too narrow, by our tests."], "caution": "Some of these results are doubtful; see the notes after them.", "structure": {"free_layer": {"layer_group_in_its_standard_setting": "p-3m1", "cell": {"a": 3.96, "b": 3.96, "gamma": 120.0}, "columns": ["element", "x", "y", "height_Å"], "atoms": [["Ba", 0.6667, 0.3333, -6.303], ["Ba", 0.3333, 0.6667, -3.143], ["Ba", 0.0, 0.0, 0.0], ["Ba", 0.6667, 0.3333, 3.143], ["Ba", 0.3333, 0.6667, 6.303], ["O", 0.3333, 0.6667, -7.641], ["O", 0.0, 0.0, -4.717], ["O", 0.6667, 0.3333, -1.571], ["O", 0.3333, 0.6667, 1.571], ["O", 0.0, 0.0, 4.717], ["O", 0.6667, 0.3333, 7.641], ["H", 0.3333, 0.6667, -8.602], ["H", 0.6667, 0.3333, 8.602]], "relaxed_in": "r²SCAN+rVV10"}, "bulk_crystal": {"cell": {"a": 3.951, "c": 18.144}, "sites": [["Ba", "1a", 0, 0, 0], ["Ba", "2d", "1/3", "2/3", 0.1736], ["Ba", "2d", "1/3", "2/3", 0.6521], ["O", "2c", 0, 0, 0.2604], ["O", "2d", "1/3", "2/3", 0.4223], ["O", "2d", "1/3", "2/3", 0.9132], ["H", "2d", "1/3", "2/3", 0.4754]], "relaxed_in": "r²SCAN+rVV10", "starting_structure": "a calculated one, made by putting other elements into a structure from the Materials Project or the Crystallography Open Database and relaxing it with the learned potential PET-OMat"}}, "values": {"exfoliation_energy_meV_per_Å2": 15.9, "exfoliation_energy_meV_per_atom": 17, "exfoliation_energy_from_a_better_stacking_meV_per_Å2": 25.3, "layer_band_gap_eV": 2.68, "layer_gap_is_direct": true, "layer_valence_top_at": "M", "layer_conduction_bottom_at": "M", "layer_band_gap_hse06_eV": 3.69, "layer_ionisation_energy_eV": 3.93, "layer_electron_affinity_eV": 1.25, "layer_magnetic_order": "none", "layer_thickness_between_outermost_nuclei_Å": 17.2, "layer_strain_when_freed_percent": 0.2, "layer_spacing_in_the_crystal_Å": 18.14, "shortest_contact_between_layers_Å": 2.45}, "ground_state": {"method": "r²SCAN+rVV10", "program": "dft", "energy_above_hull_meV_per_atom": 46, "magnetic_order": "none"}, "notes_on_the_results": {"notes": ["By an estimate from runs of rigid layers, whose atoms were then relaxed, the crystal would gain 9.4 meV/Å² by sliding its layers to another stacking.", "Where the edges lie is less sure than the gap, since other valleys may come close.", "In HSE06, by the DFT code, at the same positions and without spin–orbit coupling, the layer's gap is 3.69 eV, direct or nearly so. The crystal's gap in HSE06 is 3.66 eV."]}, "run_times": {"this_property": ["r²SCAN+rVV10 single point, 9 runs (13 atoms): from 9 s to 15 s (both of those: 72 k-points) on 4 vCPUs (Intel Xeon), summing to 1.8 min.", "r²SCAN+rVV10 single point, 13 runs (13 atoms, 72 k-points): 5 to 12 s each on 16 vCPUs (Intel Xeon), summing to 1.8 min.", "r²SCAN+rVV10 relaxation in a fixed cell, 4 runs (13 atoms): from 6 s to 14 s (both of those: 36 k-points, cell with vacuum, 4 steps) on 16 vCPUs (Intel Xeon), summing to 35 s.", "r²SCAN+rVV10 single point with band energies (13 atoms, 36 k-points, bands at 26 k-points, cell with vacuum): 10 s on 16 vCPUs (Intel Xeon).", "r²SCAN+rVV10 single point with band energies (13 atoms, 36 k-points, bands at 10 k-points, cell with vacuum): 9 s on 4 vCPUs (Intel Xeon).", "HSE06 single point with band energies (13 atoms, 36 k-points, bands at 1 k-point, cell with vacuum): 25 s on 16 vCPUs (Intel Xeon).", "HSE06 single point (13 atoms, 36 k-points): 8 s on 16 vCPUs (Intel Xeon).", "Together these used 58 vCPU-minutes."]}}